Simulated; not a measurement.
{"formula": "Ti2RhPd5", "space_group": "Pbam", "property": "Bader charges", "method": {"name": "r²SCAN, with Bader's analysis of the density", "program": "our DFT code", "known_error": "In our tests on over 100 crystals, our DFT code's and VASP's mean charges of an element differed by 0.01 e in the median, and by about 0.3 e at most, in perchlorates, where our DFT code's match a calculation with all the electrons."}, "notes": ["A Bader charge is not an oxidation state: in a salt it's usually smaller, and in an alloy it also counts how the atoms share the space.", "Our own script averages the atoms' charges, and gives any maximum of the density on a bond between two like atoms of a non-metal or metalloid to those atoms.", "Electrons between the atoms, as in an electride, count as an atom's unless the density has a maximum there."], "structure": {"cell": {"a": 5.514, "b": 11.024, "c": 3.848}, "sites": [["Ti", "4g", 0.2344, 0.1194, 0], ["Rh", "2b", 0, 0, 0.5], ["Pd", "2d", 0, 0.5, 0.5], ["Pd", "4g", 0.2464, 0.3745, 0], ["Pd", "4h", 0.0087, 0.7494, 0.5]], "relaxed_in": "r²SCAN", "starting_structure": "a calculated one from the Alexandria database"}, "values": {"mean_charges_e": {"Ti": 1.58, "Rh": -0.58, "Pd": -0.52}, "mean_basin_volumes_Å3": {"Ti": 9.5, "Rh": 16.4, "Pd": 16.3}}, "ground_state": {"method": "r²SCAN", "program": "our DFT code", "energy_above_hull_meV_per_atom": 5, "magnetic_order": "none"}, "run_times": {"this_property": ["Our DFT code, r²SCAN single point with Bader charges (16 atoms, 420 k-points): 27 s on 16 vCPUs (Intel Xeon)."]}}